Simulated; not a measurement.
{"material": "WP₂ on 3C-SiC(110)", "family": "contacts to silicon carbide", "design": {"semiconductor": "3C-SiC", "face": "(110)", "contact": "WP2"}, "name": "WP₂ on 3C-SiC(110)", "semiconductor": "3C-SiC", "semiconductor_face": "(110)", "contact": "WP2", "contact_structure": "relaxed from COD 1537273", "contact_space_group": "Cmc2_1", "spin": "none, so any magnetic order is left out", "terminating_element": null, "segregated_element": null, "method": "Periodic cells of alternating semiconductor and contact, each with two interfaces and its own orientation of the contact, which takes the strain. The learned potential PET-MAD chose each cell's endings and arrangement. Our DFT code then relaxed all but the semiconductor's middle in r²SCAN (PAW, 480 eV). A barrier joins r²SCAN's Fermi level to the bulk's HSE06 band edges through the electrostatic potential in that middle, with spin–orbit coupling in the valence edge. It and the interface energy are means of the cell's two interfaces. The interface energy is against the bulk semiconductor and the strained contact, whose strain energy is the learned potential's, at the chemical potentials given, which are in the middle of any range that is left free, and against the pure element for any added atoms. That with no reservoir has each cell at the potentials that favour it least, of those that the two crystals allow. A relaxation has settled once its forces are under 0.12 eV/Å and the next step promises under 0.03 eV, or once they are under 0.35 eV/Å and two steps have gained under 0.03 eV.", "check_against_measurements": {"summary": "This method failed its comparison with measurements on such contacts. Against 8 published barriers of cleanly laid or reacted contacts on bare 6H-SiC, it was 0.39 eV off (root mean square), and 0.18 eV too high on average. Seven more, on oxygen-covered 3C-SiC, were 0.71 eV too low. Over all 15, the difference between two contacts was 0.51 eV off, which is worse than the 0.41 eV of predicting none, and had the right sign in only 12 of 23 pairs that differ by 0.2 eV or more. Most compounds, and interface energies, are unchecked. The calculated gaps are 0.11 to 0.14 eV under the measured ones in Hara's thesis (Kyoto University). So these values are this method's, and aren't known to be a real contact's.", "properties": {}}, "notes": ["every interface is clean and at 0 K; the search lets the outer 3 to 4 Å of each crystal mix, which for a reactive metal can take up most or all of the contact, as that may be only 11 Å thick", "the search is short and can miss the lowest arrangement, and the barriers have no image lowering or band bending", "the k-mesh is shifted to leave out the zone's centre, so states at a band's very edge aren't sampled; a negative barrier means that the Fermi level lies in the band, and its size is rough", "VASP supplied the band edges' small steps from the k-mesh to the true extrema, and the spin–orbit shift"], "caution": "Some of these results are doubtful; see the notes after them.", "electron_barrier_eV": 0.28, "hole_barrier_eV": 1.94, "hse06_band_gap_eV": 2.22, "interface_energy_J_per_m2": 2.65, "interface_energy_with_no_reservoir_J_per_m2": 2.81, "values_are": "means over the cells", "cells_without_a_result": 0, "barrier_standard_error_eV": 0.2, "barrier_standard_error_is": "from these cells' scatter", "chemical_potentials_against_the_elements_eV": {"Si": -0.36, "C": -0.36, "W": -0.61, "P": -0.3}, "cells": [{"contact_face": "(001)", "contact_strains_percent": [6.3, -5.4], "area_angstrom2": 53.6, "formula": "C59P32Si60W15", "electron_barrier_eV": 0.51, "hole_barrier_eV": 1.72, "interface_energy_J_per_m2": 2.55, "rough_electron_barriers_at_the_semiconductors_upper_and_lower_faces_from_the_field_in_its_middle_eV": [0.26, 0.75], "k_mesh": [6, 4, 1], "largest_force_eV_per_angstrom": 0.059, "relaxation_settled": true, "thickest_mixed_layer_angstrom": 0.0, "contact_atoms": 47, "contact_atoms_over_3.6_angstrom_from_the_semiconductors": 28, "structure_from_the_learned_potential": {"lattice_angstrom": [[-6.157, 0.0, 0.0], [-3.079, -8.707, 0.0], [0.187, 1.089, 36.412]], "species": ["P", "P", "P", "P", "P", "P", "W", "W", "W", "P", "P", "P", "Si", "Si", "C", "C", "C", "Si", "Si", "C", "Si", "C", "Si", "C", "Si", "C", "Si", "Si", "Si", "C", "C", "C", "Si", "Si", "C", "C", "C", "Si", "Si", "C", "C", "Si", "Si", "Si", "C", "Si", "C", "Si", "C", "Si", "C", "Si", "C", "Si", "C", "Si", "C", "Si", "C", "Si", "C", "Si", "C", "Si", "C", "Si", "C", "Si", "C", "Si", "C", "Si", "C", "Si", "C", "Si", "C", "Si", "C", "Si", "C", "Si", "C", "Si", "C", "Si", "C", "Si", "C", "Si", "C", "Si", "C", "Si", "C", "Si", "C", "Si", "C", "Si", "C", "Si", "C", "Si", "C", "Si", "C", "Si", "Si", "C", "Si", "C", "Si", "C", "C", "C", "Si", "C", "C", "Si", "Si", "Si", "C", "Si", "C", "Si", "C", "Si", "C", "C", "Si", "P", "P", "P", "P", "P", "W", "W", "W", "P", "P", "P", "P", "P", "P", "W", "W", "W", "P", "P", "P", "P", "P", "P", "W", "W", "W", "P", "P", "P", "P", "P", "P", "W", "W", "W"], "cartesian_positions_angstrom": [[-5.598, -0.233, -15.437], [-3.567, -5.879, -15.414], [-4.627, -3.065, -15.309], [-6.474, -6.825, -14.5], [-2.339, -0.959, -14.432], [-7.54, -3.998, -14.292], [-4.137, -7.696, -14.042], [-5.266, -4.862, -13.842], [-6.256, -1.932, -13.742], [-8.049, -7.58, -13.187], [-4.085, -0.869, -13.086], [-3.083, -4.216, -12.811], [-1.903, -2.396, -11.8], [-4.492, -6.572, -11.694], [-6.003, -5.431, -11.644], [-3.346, -1.172, -11.5], [-2.977, -5.414, -11.446], [-7.556, -6.4, -11.405], [-5.172, -1.918, -11.274], [-4.55, -7.706, -10.103], [-6.16, -4.37, -10.093], [-1.558, -3.235, -10.085], [-6.145, -8.718, -10.05], [-4.704, -3.248, -9.986], [-3.111, -4.297, -9.968], [-7.64, -7.594, -9.965], [-6.053, -0.044, -9.965], [-4.612, -6.555, -8.524], [-1.535, -2.167, -8.504], [-6.156, -5.45, -8.512], [-3.077, -1.089, -8.492], [-3.094, -5.434, -8.466], [-7.694, -6.516, -8.442], [-4.626, -2.177, -8.432], [-6.152, -1.086, -8.41], [-1.537, -3.27, -6.958], [-4.624, -7.614, -6.95], [-6.151, -4.361, -6.951], [-6.158, -8.707, -6.939], [-7.699, -7.616, -6.916], [-4.612, -3.272, -6.915], [-3.079, -4.358, -6.92], [-3.084, -8.696, -6.904], [-7.694, -6.529, -5.381], [-6.158, -1.09, -5.379], [-4.622, -6.529, -5.396], [-3.076, -1.089, -5.397], [-4.618, -2.177, -5.381], [-6.158, -5.438, -5.398], [-1.537, -2.182, -5.398], [-3.078, -5.444, -5.386], [-6.157, -4.354, -3.848], [-7.696, -7.619, -3.848], [-3.079, -4.354, -3.848], [-4.618, -7.619, -3.848], [-3.079, 0.0, -3.848], [-4.618, -3.265, -3.848], [0.0, 0.0, -3.848], [-1.539, -3.265, -3.848], [-4.618, -2.177, -2.309], [-6.157, -5.442, -2.309], [-1.539, -2.177, -2.309], [-3.079, -5.442, -2.309], [-4.618, -6.531, -2.309], [-3.079, -1.088, -2.309], [-7.696, -6.531, -2.309], [-6.157, -1.088, -2.309], [-3.079, 0.0, -0.77], [-4.618, -3.265, -0.77], [0.0, 0.0, -0.77], [-1.539, -3.265, -0.77], [-3.079, -4.354, -0.77], [-4.618, -7.619, -0.77], [-6.157, -4.354, -0.77], [-7.696, -7.619, -0.77], [-4.618, -6.531, 0.77], [-3.079, -1.088, 0.77], [-7.696, -6.531, 0.77], [-6.157, -1.088, 0.77], [-1.539, -2.177, 0.77], [-3.079, -5.442, 0.77], [-4.618, -2.177, 0.77], [-6.157, -5.442, 0.77], [-3.079, -4.354, 2.309], [-4.618, -7.619, 2.309], [-6.157, -4.354, 2.309], [-7.696, -7.619, 2.309], [0.0, 0.0, 2.309], [-1.539, -3.265, 2.309], [-3.079, 0.0, 2.309], [-4.618, -3.265, 2.309], [-1.539, -2.177, 3.848], [-3.079, -5.442, 3.848], [-4.618, -2.177, 3.848], [-6.157, -5.442, 3.848], [-7.696, -6.531, 3.848], [-6.157, -1.088, 3.848], [-4.618, -6.531, 3.848], [-3.079, -1.088, 3.848], [-0.001, -0.005, 5.393], [-1.539, -3.27, 5.384], [-3.08, -0.01, 5.397], [-4.619, -3.259, 5.41], [-6.152, -4.353, 5.396], [-7.694, -7.626, 5.373], [-3.083, -4.35, 5.367], [-4.622, -7.623, 5.397], [-7.693, -6.53, 6.883], [-1.534, -2.174, 6.909], [-3.079, -5.439, 6.891], [-4.613, -6.54, 6.935], [-6.164, -1.098, 6.939], [-4.631, -2.175, 6.972], [-3.08, -1.105, 6.96], [-6.149, -5.436, 6.963], [-7.703, -7.692, 8.369], [-3.097, -4.274, 8.368], [-1.538, -3.247, 8.455], [-4.609, -7.678, 8.474], [-3.07, -0.024, 8.507], [-6.147, -0.052, 8.509], [-6.161, -4.324, 8.513], [-4.621, -3.22, 8.565], [-7.809, -6.555, 9.76], [-3.135, -5.432, 9.754], [-1.463, -2.106, 9.932], [-6.256, -5.594, 9.946], [-4.605, -6.561, 9.964], [-6.097, -1.076, 10.075], [-2.992, -1.024, 10.157], [-4.605, -2.168, 10.289], [-3.194, -4.764, 11.418], [-8.314, -7.618, 11.662], [-6.13, -5.435, 11.736], [-2.347, -0.137, 11.758], [-1.137, -2.987, 11.934], [-4.239, -6.727, 12.508], [-6.2, -0.862, 12.544], [-4.995, -3.607, 12.567], [-7.674, -6.166, 13.275], [-3.723, -0.42, 13.455], [-2.645, -3.159, 13.507], [-4.851, -5.253, 14.421], [-5.854, -2.326, 14.483], [-3.83, -8.174, 14.438], [-7.182, -4.336, 15.011], [-2.015, -1.425, 15.06], [-6.16, -7.25, 14.977], [-3.371, -4.892, 15.992], [-4.37, -1.96, 16.033], [-8.499, -7.768, 15.992], [-6.394, -5.733, 16.916], [-1.251, -2.842, 16.945], [-5.359, -8.627, 16.95], [-4.019, -6.678, 17.529], [-5.054, -3.771, 17.517], [-6.072, -0.875, 17.52], [-7.825, -6.124, 18.524], [-2.703, -3.224, 18.535], [-3.716, -0.352, 18.53], [-4.8, -5.262, 19.419], [-5.859, -2.36, 19.471], [-3.802, -8.228, 19.428], [-7.175, -4.313, 20.056], [-2.074, -1.45, 20.109], [-6.118, -7.234, 19.987]]}, "structure_relaxed_in_r2scan": {"lattice_angstrom": [[-6.157, 0.0, 0.0], [-3.079, -8.707, 0.0], [0.23, 1.101, 36.393]], "species": ["P", "P", "P", "P", "P", "P", "W", "W", "W", "P", "P", "P", "Si", "Si", "C", "C", "C", "Si", "Si", "C", "Si", "C", "Si", "C", "Si", "C", "Si", "Si", "Si", "C", "C", "C", "Si", "Si", "C", "C", "C", "Si", "Si", "C", "C", "Si", "Si", "Si", "C", "Si", "C", "Si", "C", "Si", "C", "Si", "C", "Si", "C", "Si", "C", "Si", "C", "Si", "C", "Si", "C", "Si", "C", "Si", "C", "Si", "C", "Si", "C", "Si", "C", "Si", "C", "Si", "C", "Si", "C", "Si", "C", "Si", "C", "Si", "C", "Si", "C", "Si", "C", "Si", "C", "Si", "C", "Si", "C", "Si", "C", "Si", "C", "Si", "C", "Si", "C", "Si", "C", "Si", "C", "Si", "Si", "C", "Si", "C", "Si", "C", "C", "C", "Si", "C", "C", "Si", "Si", "Si", "C", "Si", "C", "Si", "C", "Si", "C", "C", "Si", "P", "P", "P", "P", "P", "W", "W", "W", "P", "P", "P", "P", "P", "P", "W", "W", "W", "P", "P", "P", "P", "P", "P", "W", "W", "W", "P", "P", "P", "P", "P", "P", "W", "W", "W"], "cartesian_positions_angstrom": [[-5.611, -0.2, -15.464], [-3.577, -5.876, -15.411], [-4.665, -3.029, -15.297], [-6.456, -6.843, -14.514], [-2.333, -0.943, -14.44], [-7.515, -3.968, -14.281], [-4.159, -7.698, -14.037], [-5.308, -4.855, -13.864], [-6.263, -1.888, -13.737], [-8.054, -7.569, -13.214], [-4.065, -0.828, -13.093], [-3.099, -4.216, -12.819], [-1.934, -2.4, -11.795], [-4.493, -6.572, -11.673], [-5.993, -5.437, -11.614], [-3.353, -1.156, -11.5], [-2.972, -5.418, -11.451], [-7.555, -6.403, -11.41], [-5.148, -1.915, -11.272], [-4.546, -7.706, -10.095], [-6.159, -4.366, -10.084], [-1.56, -3.227, -10.082], [-6.142, -8.707, -10.045], [-4.702, -3.241, -9.98], [-3.114, -4.3, -9.974], [-7.643, -7.59, -9.966], [-6.052, -0.059, -9.977], [-4.613, -6.556, -8.524], [-1.537, -2.162, -8.5], [-6.159, -5.446, -8.502], [-3.08, -1.086, -8.488], [-3.094, -5.434, -8.466], [-7.693, -6.517, -8.448], [-4.63, -2.172, -8.431], [-6.154, -1.085, -8.401], [-1.538, -3.27, -6.954], [-4.622, -7.611, -6.944], [-6.151, -4.359, -6.95], [-6.158, -8.704, -6.942], [-7.7, -7.612, -6.915], [-4.614, -3.268, -6.91], [-3.082, -4.357, -6.923], [-3.084, -8.697, -6.905], [-7.694, -6.528, -5.384], [-6.159, -1.087, -5.375], [-4.621, -6.528, -5.398], [-3.077, -1.086, -5.394], [-4.618, -2.174, -5.383], [-6.158, -5.438, -5.394], [-1.538, -2.18, -5.4], [-3.078, -5.443, -5.383], [-6.157, -4.354, -3.848], [-7.696, -7.619, -3.848], [-3.079, -4.354, -3.848], [-4.618, -7.619, -3.848], [-3.079, 0.0, -3.848], [-4.618, -3.265, -3.848], [0.0, 0.0, -3.848], [-1.539, -3.265, -3.848], [-4.618, -2.177, -2.309], [-6.157, -5.442, -2.309], [-1.539, -2.177, -2.309], [-3.079, -5.442, -2.309], [-4.618, -6.531, -2.309], [-3.079, -1.088, -2.309], [-7.696, -6.531, -2.309], [-6.157, -1.088, -2.309], [-3.079, 0.0, -0.77], [-4.618, -3.265, -0.77], [0.0, 0.0, -0.77], [-1.539, -3.265, -0.77], [-3.079, -4.354, -0.77], [-4.618, -7.619, -0.77], [-6.157, -4.354, -0.77], [-7.696, -7.619, -0.77], [-4.618, -6.531, 0.77], [-3.079, -1.088, 0.77], [-7.696, -6.531, 0.77], [-6.157, -1.088, 0.77], [-1.539, -2.177, 0.77], [-3.079, -5.442, 0.77], [-4.618, -2.177, 0.77], [-6.157, -5.442, 0.77], [-3.079, -4.354, 2.309], [-4.618, -7.619, 2.309], [-6.157, -4.354, 2.309], [-7.696, -7.619, 2.309], [0.0, 0.0, 2.309], [-1.539, -3.265, 2.309], [-3.079, 0.0, 2.309], [-4.618, -3.265, 2.309], [-1.539, -2.177, 3.848], [-3.079, -5.442, 3.848], [-4.618, -2.177, 3.848], [-6.157, -5.442, 3.848], [-7.696, -6.531, 3.848], [-6.157, -1.088, 3.848], [-4.618, -6.531, 3.848], [-3.079, -1.088, 3.848], [0.0, -0.003, 5.393], [-1.541, -3.268, 5.383], [-3.08, -0.009, 5.398], [-4.62, -3.261, 5.405], [-6.154, -4.354, 5.4], [-7.692, -7.623, 5.371], [-3.084, -4.352, 5.367], [-4.622, -7.623, 5.398], [-7.693, -6.532, 6.888], [-1.535, -2.171, 6.91], [-3.077, -5.44, 6.885], [-4.613, -6.537, 6.942], [-6.163, -1.094, 6.933], [-4.631, -2.172, 6.966], [-3.08, -1.1, 6.956], [-6.152, -5.434, 6.968], [-7.703, -7.686, 8.368], [-3.094, -4.277, 8.36], [-1.543, -3.237, 8.451], [-4.606, -7.668, 8.482], [-3.069, -0.02, 8.507], [-6.146, -0.05, 8.506], [-6.164, -4.321, 8.524], [-4.617, -3.221, 8.548], [-7.802, -6.554, 9.766], [-3.116, -5.43, 9.745], [-1.475, -2.116, 9.949], [-6.249, -5.586, 9.97], [-4.607, -6.544, 9.981], [-6.1, -1.097, 10.062], [-3.004, -1.028, 10.153], [-4.605, -2.177, 10.258], [-3.18, -4.735, 11.41], [-8.324, -7.639, 11.658], [-6.183, -5.446, 11.788], [-2.37, -0.117, 11.756], [-1.129, -3.013, 11.937], [-4.244, -6.693, 12.51], [-6.256, -0.85, 12.556], [-4.997, -3.645, 12.596], [-7.756, -6.191, 13.296], [-3.73, -0.395, 13.466], [-2.623, -3.174, 13.496], [-4.872, -5.228, 14.465], [-5.836, -2.311, 14.472], [-3.87, -8.164, 14.453], [-7.159, -4.316, 15.025], [-2.032, -1.405, 15.066], [-6.164, -7.239, 14.968], [-3.348, -4.868, 15.989], [-4.362, -1.944, 16.016], [-8.503, -7.751, 15.982], [-6.342, -5.717, 16.936], [-1.212, -2.824, 16.962], [-5.324, -8.613, 16.973], [-4.005, -6.652, 17.517], [-5.034, -3.743, 17.52], [-6.072, -0.848, 17.513], [-7.804, -6.111, 18.493], [-2.678, -3.214, 18.521], [-3.707, -0.347, 18.517], [-4.783, -5.237, 19.44], [-5.853, -2.344, 19.493], [-3.804, -8.2, 19.443], [-7.13, -4.32, 20.024], [-2.047, -1.442, 20.085], [-6.082, -7.222, 19.963]]}}, {"contact_face": "(021)", "contact_strains_percent": [0.3, -6.6], "area_angstrom2": 67.0, "formula": "C64P43Si65W18", "electron_barrier_eV": -0.11, "hole_barrier_eV": 2.33, "interface_energy_J_per_m2": 2.72, "rough_electron_barriers_at_the_semiconductors_upper_and_lower_faces_from_the_field_in_its_middle_eV": [-0.18, -0.04], "k_mesh": [4, 4, 1], "largest_force_eV_per_angstrom": 0.111, "relaxation_settled": true, "thickest_mixed_layer_angstrom": 0.0, "contact_atoms": 61, "contact_atoms_over_3.6_angstrom_from_the_semiconductors": 40, "structure_from_the_learned_potential": {"lattice_angstrom": [[-6.157, 4.354, 0.0], [-3.079, -8.707, 0.0], [-1.051, 3.201, 33.453]], "species": ["P", "P", "P", "W", "W", "W", "W", "W", "W", "P", "P", "P", "P", "P", "P", "P", "P", "C", "Si", "Si", "C", "Si", "C", "C", "C", "Si", "Si", "C", "Si", "C", "C", "Si", "Si", "C", "Si", "C", "Si", "Si", "C", "Si", "C", "Si", "C", "Si", "C", "Si", "C", "Si", "C", "Si", "C", "Si", "C", "Si", "C", "Si", "C", "Si", "C", "Si", "C", "Si", "C", "Si", "C", "Si", "C", "Si", "C", "Si", "C", "Si", "C", "Si", "C", "Si", "C", "Si", "C", "Si", "C", "Si", "C", "Si", "C", "Si", "C", "Si", "C", "Si", "C", "Si", "C", "Si", "C", "Si", "C", "Si", "C", "Si", "C", "Si", "C", "Si", "C", "Si", "C", "Si", "C", "Si", "C", "Si", "C", "Si", "C", "Si", "C", "Si", "Si", "Si", "C", "Si", "C", "C", "C", "Si", "C", "C", "Si", "C", "Si", "C", "Si", "Si", "Si", "C", "C", "Si", "Si", "Si", "C", "C", "C", "C", "Si", "Si", "P", "P", "P", "P", "P", "P", "P", "P", "P", "P", "P", "W", "W", "W", "W", "W", "W", "P", "P", "P", "P", "P", "P", "P", "P", "P", "P", "P", "P", "W", "W", "W", "W", "W", "W", "P", "P", "P", "P", "P", "P", "P", "P", "P"], "cartesian_positions_angstrom": [[-0.988, -0.604, -12.572], [-1.986, -3.499, -12.504], [-3.039, -6.354, -12.383], [-3.21, -1.396, -12.271], [-5.306, -7.1, -12.219], [-4.236, -4.241, -12.018], [-5.007, 2.818, -11.856], [-6.047, -0.113, -11.822], [-7.179, -3.102, -11.482], [-5.054, -2.19, -10.815], [-6.066, -5.115, -10.565], [-4.546, 0.997, -10.35], [-4.431, -7.736, -10.145], [-2.92, -0.438, -10.086], [-8.862, -4.597, -10.064], [-3.134, -4.246, -9.75], [-7.016, 0.255, -9.717], [-6.122, -5.513, -8.636], [-4.671, -2.104, -8.572], [-7.7, -2.215, -8.624], [-3.027, -1.173, -8.449], [-1.424, -2.253, -8.421], [-3.104, -5.492, -8.427], [-6.06, 3.265, -8.43], [-6.319, -0.958, -8.414], [-4.579, 2.128, -8.396], [-4.604, -6.522, -8.327], [-4.649, -3.244, -7.019], [-6.16, -4.344, -7.04], [-7.688, -3.267, -7.007], [-4.6, 1.046, -6.902], [-3.062, -0.035, -6.91], [-3.087, -4.337, -6.921], [-1.533, 1.052, -6.881], [-9.203, -4.347, -6.904], [-1.542, -3.254, -6.866], [-6.186, 0.002, -6.853], [-4.632, -2.19, -5.401], [-6.152, -5.43, -5.45], [-4.603, 2.178, -5.376], [-6.159, -1.105, -5.37], [-1.542, -2.164, -5.353], [-3.081, -5.44, -5.397], [-4.618, -6.523, -5.364], [-3.087, -1.104, -5.387], [-7.694, -2.187, -5.409], [-6.147, 3.26, -5.39], [-3.079, 0.0, -3.848], [-4.618, -3.265, -3.848], [-6.157, -4.354, -3.848], [-4.618, 1.088, -3.848], [0.0, 0.0, -3.848], [-1.539, -3.265, -3.848], [-3.079, -4.354, -3.848], [-1.539, 1.088, -3.848], [-6.157, 0.0, -3.848], [-7.696, -3.265, -3.848], [-4.618, -6.531, -2.309], [-3.079, -1.088, -2.309], [-4.618, -2.177, -2.309], [-6.157, -5.442, -2.309], [-7.696, -2.177, -2.309], [-6.157, 3.265, -2.309], [-1.539, -2.177, -2.309], [-3.079, -5.442, -2.309], [-4.618, 2.177, -2.309], [-6.157, -1.088, -2.309], [-3.079, -4.354, -0.77], [-1.539, 1.088, -0.77], [-3.079, 0.0, -0.77], [-4.618, -3.265, -0.77], [-6.157, 0.0, -0.77], [-7.696, -3.265, -0.77], [0.0, 0.0, -0.77], [-1.539, -3.265, -0.77], [-6.157, -4.354, -0.77], [-4.618, 1.088, -0.77], [-1.539, -2.177, 0.77], [-3.079, -5.442, 0.77], [-4.618, -6.531, 0.77], [-3.079, -1.088, 0.77], [-4.618, 2.177, 0.77], [-6.157, -1.088, 0.77], [-7.696, -2.177, 0.77], [-6.157, 3.265, 0.77], [-4.618, -2.177, 0.77], [-6.157, -5.442, 0.77], [0.0, 0.0, 2.309], [-1.539, -3.265, 2.309], [-3.079, -4.354, 2.309], [-1.539, 1.088, 2.309], [-6.157, -4.354, 2.309], [-4.618, 1.088, 2.309], [-6.157, 0.0, 2.309], [-7.696, -3.265, 2.309], [-3.079, 0.0, 2.309], [-4.618, -3.265, 2.309], [-7.696, -2.177, 3.848], [-6.157, 3.265, 3.848], [-1.539, -2.177, 3.848], [-3.079, -5.442, 3.848], [-4.618, -2.177, 3.848], [-6.157, -5.442, 3.848], [-4.618, 2.177, 3.848], [-6.157, -1.088, 3.848], [-4.618, -6.531, 3.848], [-3.079, -1.088, 3.848], [-6.168, 0.009, 5.39], [-7.685, -3.272, 5.389], [0.006, -0.005, 5.386], [-1.553, -3.259, 5.409], [-3.078, 0.003, 5.381], [-4.621, -3.261, 5.381], [-6.147, -4.366, 5.375], [-4.622, 1.081, 5.391], [-3.088, -4.356, 5.38], [-1.532, 1.077, 5.41], [-4.623, -2.144, 6.888], [-7.686, -2.166, 6.902], [-4.626, 2.157, 6.921], [-6.148, -5.498, 6.912], [-1.554, -2.154, 6.945], [-3.086, -5.468, 6.923], [-6.157, 3.253, 6.927], [-3.088, -1.053, 6.941], [-4.601, -6.585, 6.971], [-6.159, -1.052, 6.963], [-4.639, -3.28, 8.364], [-6.133, -4.362, 8.369], [-7.672, -3.279, 8.42], [-3.094, -4.342, 8.412], [-1.57, -3.254, 8.488], [-3.115, -0.012, 8.517], [-6.055, 4.245, 8.514], [-6.179, 0.057, 8.524], [-4.635, 1.147, 8.555], [-1.499, 0.999, 8.636], [-4.779, 2.579, 9.839], [-7.741, -2.163, 9.885], [-4.802, -2.277, 9.911], [-3.28, -1.244, 9.937], [-3.043, -5.386, 9.972], [-6.075, -5.37, 9.989], [-6.23, -1.077, 10.05], [-4.574, -6.48, 10.113], [-1.861, -2.437, 10.191], [-5.727, -3.996, 11.151], [-3.263, -0.209, 11.421], [-2.615, -4.284, 11.48], [-6.627, -0.46, 11.778], [-7.77, -3.24, 11.884], [-5.513, 2.536, 11.981], [-3.82, -6.957, 12.261], [-1.455, -1.205, 12.28], [-4.228, -1.316, 13.181], [-5.326, -4.222, 13.257], [-3.32, 1.581, 13.602], [-5.55, 0.801, 13.652], [-6.518, -2.066, 13.634], [-7.545, -4.975, 13.758], [-3.262, -5.255, 13.979], [-1.217, 0.535, 14.241], [-2.212, -2.322, 14.29], [-8.342, -2.962, 14.965], [-7.355, -0.117, 14.906], [-6.275, 2.805, 15.047], [-4.681, -6.27, 15.759], [-3.725, -3.454, 15.768], [-2.731, -0.55, 15.819], [-6.622, -5.431, 16.04], [-5.635, -2.555, 16.0], [-4.647, 0.35, 16.012], [-8.3, -2.947, 17.146], [-7.273, -0.115, 17.096], [-6.254, 2.804, 17.196], [-1.306, 0.599, 17.462], [-3.356, -5.174, 17.503], [-2.334, -2.338, 17.505], [-6.235, -3.961, 17.99], [-5.185, -1.117, 17.955], [-4.182, 1.798, 17.956], [-5.179, -6.098, 18.748], [-4.126, -3.201, 18.855], [-3.093, -0.319, 18.784], [-7.75, -5.081, 19.616], [-6.668, -2.102, 19.628], [-5.674, 0.658, 19.587], [-0.422, 0.182, 19.74], [-2.408, -5.532, 19.842], [-1.454, -2.854, 19.859]]}, "structure_relaxed_in_r2scan": {"lattice_angstrom": [[-6.157, 4.354, 0.0], [-3.079, -8.707, 0.0], [-1.066, 3.232, 33.444]], "species": ["P", "P", "P", "W", "W", "W", "W", "W", "W", "P", "P", "P", "P", "P", "P", "P", "P", "C", "Si", "Si", "C", "Si", "C", "C", "C", "Si", "Si", "C", "Si", "C", "C", "Si", "Si", "C", "Si", "C", "Si", "Si", "C", "Si", "C", "Si", "C", "Si", "C", "Si", "C", "Si", "C", "Si", "C", "Si", "C", "Si", "C", "Si", "C", "Si", "C", "Si", "C", "Si", "C", "Si", "C", "Si", "C", "Si", "C", "Si", "C", "Si", "C", "Si", "C", "Si", "C", "Si", "C", "Si", "C", "Si", "C", "Si", "C", "Si", "C", "Si", "C", "Si", "C", "Si", "C", "Si", "C", "Si", "C", "Si", "C", "Si", "C", "Si", "C", "Si", "C", "Si", "C", "Si", "C", "Si", "C", "Si", "C", "Si", "C", "Si", "C", "Si", "Si", "Si", "C", "Si", "C", "C", "C", "Si", "C", "C", "Si", "C", "Si", "C", "Si", "Si", "Si", "C", "C", "Si", "Si", "Si", "C", "C", "C", "C", "Si", "Si", "P", "P", "P", "P", "P", "P", "P", "P", "P", "P", "P", "W", "W", "W", "W", "W", "W", "P", "P", "P", "P", "P", "P", "P", "P", "P", "P", "P", "P", "W", "W", "W", "W", "W", "W", "P", "P", "P", "P", "P", "P", "P", "P", "P"], "cartesian_positions_angstrom": [[-0.98, -0.594, -12.586], [-1.981, -3.444, -12.501], [-3.03, -6.318, -12.359], [-3.207, -1.37, -12.25], [-5.307, -7.105, -12.25], [-4.247, -4.228, -12.02], [-4.978, 2.818, -11.856], [-6.058, -0.129, -11.827], [-7.212, -3.074, -11.401], [-5.067, -2.175, -10.815], [-6.096, -5.074, -10.556], [-4.542, 0.997, -10.394], [-4.441, -7.763, -10.16], [-2.928, -0.438, -10.08], [-8.864, -4.618, -10.072], [-3.114, -4.225, -9.74], [-6.98, 0.226, -9.704], [-6.125, -5.528, -8.62], [-4.656, -2.102, -8.564], [-7.683, -2.226, -8.642], [-3.029, -1.151, -8.429], [-1.449, -2.265, -8.442], [-3.092, -5.495, -8.42], [-6.077, 3.271, -8.431], [-6.301, -0.968, -8.392], [-4.601, 2.122, -8.426], [-4.591, -6.528, -8.348], [-4.655, -3.244, -7.005], [-6.162, -4.351, -7.032], [-7.687, -3.274, -6.995], [-4.607, 1.059, -6.898], [-3.066, -0.02, -6.909], [-3.089, -4.337, -6.933], [-1.532, 1.061, -6.88], [-9.206, -4.347, -6.911], [-1.547, -3.25, -6.861], [-6.187, 0.01, -6.857], [-4.633, -2.185, -5.407], [-6.152, -5.432, -5.435], [-4.606, 2.181, -5.382], [-6.159, -1.099, -5.363], [-1.546, -2.162, -5.361], [-3.081, -5.437, -5.391], [-4.617, -6.523, -5.373], [-3.089, -1.098, -5.379], [-7.693, -2.184, -5.422], [-6.15, 3.263, -5.382], [-3.079, 0.0, -3.848], [-4.618, -3.265, -3.848], [-6.157, -4.354, -3.848], [-4.618, 1.088, -3.848], [0.0, 0.0, -3.848], [-1.539, -3.265, -3.848], [-3.079, -4.354, -3.848], [-1.539, 1.088, -3.848], [-6.157, 0.0, -3.848], [-7.696, -3.265, -3.848], [-4.618, -6.531, -2.309], [-3.079, -1.088, -2.309], [-4.618, -2.177, -2.309], [-6.157, -5.442, -2.309], [-7.696, -2.177, -2.309], [-6.157, 3.265, -2.309], [-1.539, -2.177, -2.309], [-3.079, -5.442, -2.309], [-4.618, 2.177, -2.309], [-6.157, -1.088, -2.309], [-3.079, -4.354, -0.77], [-1.539, 1.088, -0.77], [-3.079, 0.0, -0.77], [-4.618, -3.265, -0.77], [-6.157, 0.0, -0.77], [-7.696, -3.265, -0.77], [0.0, 0.0, -0.77], [-1.539, -3.265, -0.77], [-6.157, -4.354, -0.77], [-4.618, 1.088, -0.77], [-1.539, -2.177, 0.77], [-3.079, -5.442, 0.77], [-4.618, -6.531, 0.77], [-3.079, -1.088, 0.77], [-4.618, 2.177, 0.77], [-6.157, -1.088, 0.77], [-7.696, -2.177, 0.77], [-6.157, 3.265, 0.77], [-4.618, -2.177, 0.77], [-6.157, -5.442, 0.77], [0.0, 0.0, 2.309], [-1.539, -3.265, 2.309], [-3.079, -4.354, 2.309], [-1.539, 1.088, 2.309], [-6.157, -4.354, 2.309], [-4.618, 1.088, 2.309], [-6.157, 0.0, 2.309], [-7.696, -3.265, 2.309], [-3.079, 0.0, 2.309], [-4.618, -3.265, 2.309], [-7.696, -2.177, 3.848], [-6.157, 3.265, 3.848], [-1.539, -2.177, 3.848], [-3.079, -5.442, 3.848], [-4.618, -2.177, 3.848], [-6.157, -5.442, 3.848], [-4.618, 2.177, 3.848], [-6.157, -1.088, 3.848], [-4.618, -6.531, 3.848], [-3.079, -1.088, 3.848], [-6.164, 0.01, 5.394], [-7.686, -3.272, 5.385], [0.004, -0.007, 5.389], [-1.551, -3.259, 5.401], [-3.077, 0.001, 5.387], [-4.62, -3.262, 5.379], [-6.147, -4.367, 5.383], [-4.619, 1.082, 5.387], [-3.086, -4.358, 5.385], [-1.533, 1.076, 5.403], [-4.622, -2.147, 6.898], [-7.683, -2.165, 6.906], [-4.626, 2.157, 6.926], [-6.146, -5.498, 6.914], [-1.554, -2.158, 6.947], [-3.089, -5.471, 6.918], [-6.155, 3.25, 6.914], [-3.089, -1.055, 6.937], [-4.6, -6.591, 6.976], [-6.155, -1.054, 6.956], [-4.636, -3.275, 8.37], [-6.122, -4.363, 8.379], [-7.659, -3.282, 8.407], [-3.092, -4.346, 8.412], [-1.574, -3.259, 8.47], [-3.12, -0.016, 8.526], [-6.051, 4.253, 8.503], [-6.18, 0.055, 8.526], [-4.637, 1.156, 8.553], [-1.498, 0.989, 8.623], [-4.769, 2.577, 9.872], [-7.732, -2.18, 9.89], [-4.797, -2.268, 9.933], [-3.285, -1.232, 9.941], [-3.045, -5.41, 9.945], [-6.068, -5.366, 9.988], [-6.232, -1.073, 10.048], [-4.578, -6.505, 10.116], [-1.876, -2.442, 10.181], [-5.697, -3.994, 11.172], [-3.232, -0.175, 11.415], [-2.633, -4.283, 11.421], [-6.63, -0.43, 11.782], [-7.808, -3.19, 11.895], [-5.52, 2.601, 12.018], [-3.788, -6.956, 12.255], [-1.449, -1.22, 12.235], [-4.231, -1.245, 13.187], [-5.323, -4.175, 13.271], [-3.33, 1.614, 13.581], [-5.566, 0.853, 13.673], [-6.521, -2.033, 13.635], [-7.542, -4.945, 13.78], [-3.272, -5.24, 14.0], [-1.223, 0.581, 14.245], [-2.216, -2.3, 14.254], [-8.353, -2.896, 14.98], [-7.373, -0.087, 14.908], [-6.304, 2.851, 15.04], [-4.693, -6.26, 15.784], [-3.699, -3.444, 15.775], [-2.712, -0.551, 15.824], [-6.623, -5.408, 16.049], [-5.593, -2.524, 15.997], [-4.614, 0.39, 16.007], [-8.306, -2.92, 17.158], [-7.276, -0.076, 17.082], [-6.265, 2.835, 17.187], [-1.318, 0.628, 17.466], [-3.364, -5.144, 17.544], [-2.347, -2.312, 17.521], [-6.244, -3.934, 18.009], [-5.2, -1.084, 17.951], [-4.199, 1.822, 17.949], [-5.201, -6.071, 18.745], [-4.139, -3.154, 18.883], [-3.12, -0.278, 18.79], [-7.764, -5.064, 19.623], [-6.683, -2.052, 19.639], [-5.668, 0.694, 19.603], [-0.413, 0.211, 19.742], [-2.409, -5.448, 19.849], [-1.439, -2.817, 19.838]]}}, {"contact_face": "(021)", "contact_strains_percent": [0.3, -6.6], "area_angstrom2": 67.0, "formula": "C75P37Si75W18", "electron_barrier_eV": 0.44, "hole_barrier_eV": 1.78, "interface_energy_J_per_m2": 2.69, "rough_electron_barriers_at_the_semiconductors_upper_and_lower_faces_from_the_field_in_its_middle_eV": [0.27, 0.61], "k_mesh": [4, 4, 1], "largest_force_eV_per_angstrom": 0.105, "relaxation_settled": true, "thickest_mixed_layer_angstrom": 0.0, "contact_atoms": 55, "contact_atoms_over_3.6_angstrom_from_the_semiconductors": 33, "structure_from_the_learned_potential": {"lattice_angstrom": [[-6.157, 4.354, 0.0], [-3.079, -8.707, 0.0], [1.78, 1.801, 35.322]], "species": ["P", "P", "P", "W", "W", "W", "W", "W", "W", "P", "P", "P", "P", "P", "P", "Si", "C", "C", "Si", "C", "Si", "Si", "Si", "C", "C", "Si", "C", "Si", "Si", "C", "C", "C", "Si", "C", "Si", "C", "C", "C", "Si", "Si", "Si", "Si", "C", "C", "Si", "Si", "C", "Si", "C", "Si", "C", "Si", "C", "Si", "C", "Si", "C", "Si", "C", "Si", "C", "Si", "C", "Si", "C", "Si", "C", "Si", "C", "Si", "C", "Si", "C", "Si", "C", "Si", "C", "Si", "C", "Si", "C", "Si", "C", "Si", "C", "Si", "C", "Si", "C", "Si", "C", "Si", "C", "Si", "C", "Si", "C", "Si", "C", "Si", "C", "Si", "C", "Si", "C", "Si", "C", "Si", "C", "Si", "C", "Si", "C", "Si", "C", "Si", "C", "Si", "C", "Si", "C", "Si", "C", "Si", "C", "Si", "Si", "C", "C", "Si", "Si", "C", "Si", "C", "C", "C", "Si", "Si", "C", "C", "Si", "C", "Si", "Si", "C", "Si", "C", "Si", "C", "C", "Si", "C", "C", "Si", "Si", "Si", "C", "Si", "C", "C", "C", "Si", "Si", "Si", "C", "P", "P", "P", "P", "P", "P", "P", "W", "W", "W", "W", "W", "W", "P", "P", "P", "P", "P", "P", "P", "P", "P", "P", "P", "P", "W", "W", "W", "W", "W", "W", "P", "P", "P", "P", "P", "P", "P", "P", "P"], "cartesian_positions_angstrom": [[-3.306, -7.375, -13.703], [-2.33, -4.519, -13.69], [-1.224, -1.453, -13.672], [-6.26, 0.709, -13.394], [-5.139, 3.56, -13.362], [-7.196, -2.254, -13.345], [-5.432, -6.396, -13.038], [-4.249, -3.405, -12.762], [-3.302, -0.608, -12.756], [-6.363, -4.389, -12.096], [-5.531, -1.162, -11.903], [-4.448, 1.552, -11.882], [-1.993, -2.735, -11.756], [-8.131, -2.016, -11.147], [-4.18, -6.413, -11.107], [-3.046, 0.001, -10.166], [-4.602, 1.114, -10.066], [-1.599, -3.341, -10.032], [-6.112, 4.283, -10.051], [-4.568, -3.31, -10.042], [-6.142, -0.012, -10.025], [-3.152, -4.487, -9.951], [-6.162, -4.193, -9.923], [-4.554, -7.667, -9.888], [-7.766, -3.207, -9.836], [-4.587, -2.167, -8.562], [-3.064, -1.073, -8.56], [-1.556, -2.188, -8.52], [-4.612, 2.181, -8.517], [-6.165, -5.442, -8.503], [-6.156, 3.221, -8.494], [-6.153, -1.084, -8.481], [-4.617, -6.544, -8.391], [-3.095, -5.46, -8.369], [-7.713, -2.143, -8.342], [-4.607, 1.088, -6.969], [-4.623, -3.238, -6.961], [-1.542, -3.257, -6.952], [-3.079, -0.015, -6.964], [-0.002, -0.02, -6.932], [-6.151, 0.012, -6.939], [-6.15, -4.348, -6.925], [-1.544, 1.065, -6.894], [-7.696, -3.282, -6.878], [-3.091, -4.328, -6.896], [-4.624, -2.171, -5.398], [-6.15, -5.446, -5.396], [-4.612, 2.17, -5.401], [-6.161, -1.079, -5.396], [-1.54, -2.177, -5.395], [-3.082, -5.439, -5.374], [-4.616, -6.536, -5.372], [-3.082, -1.09, -5.408], [-7.699, -2.172, -5.363], [-6.154, 3.255, -5.395], [-3.079, 0.0, -3.848], [-4.618, -3.265, -3.848], [-6.157, -4.354, -3.848], [-4.618, 1.088, -3.848], [0.0, 0.0, -3.848], [-1.539, -3.265, -3.848], [-3.079, -4.354, -3.848], [-1.539, 1.088, -3.848], [-6.157, 0.0, -3.848], [-7.696, -3.265, -3.848], [-4.618, -6.531, -2.309], [-3.079, -1.088, -2.309], [-4.618, -2.177, -2.309], [-6.157, -5.442, -2.309], [-7.696, -2.177, -2.309], [-6.157, 3.265, -2.309], [-1.539, -2.177, -2.309], [-3.079, -5.442, -2.309], [-4.618, 2.177, -2.309], [-6.157, -1.088, -2.309], [-3.079, -4.354, -0.77], [-1.539, 1.088, -0.77], [-3.079, 0.0, -0.77], [-4.618, -3.265, -0.77], [-6.157, 0.0, -0.77], [-7.696, -3.265, -0.77], [0.0, 0.0, -0.77], [-1.539, -3.265, -0.77], [-6.157, -4.354, -0.77], [-4.618, 1.088, -0.77], [-1.539, -2.177, 0.77], [-3.079, -5.442, 0.77], [-4.618, -6.531, 0.77], [-3.079, -1.088, 0.77], [-4.618, 2.177, 0.77], [-6.157, -1.088, 0.77], [-7.696, -2.177, 0.77], [-6.157, 3.265, 0.77], [-4.618, -2.177, 0.77], [-6.157, -5.442, 0.77], [0.0, 0.0, 2.309], [-1.539, -3.265, 2.309], [-3.079, -4.354, 2.309], [-1.539, 1.088, 2.309], [-6.157, -4.354, 2.309], [-4.618, 1.088, 2.309], [-6.157, 0.0, 2.309], [-7.696, -3.265, 2.309], [-3.079, 0.0, 2.309], [-4.618, -3.265, 2.309], [-7.696, -2.177, 3.848], [-6.157, 3.265, 3.848], [-1.539, -2.177, 3.848], [-3.079, -5.442, 3.848], [-4.618, -2.177, 3.848], [-6.157, -5.442, 3.848], [-4.618, 2.177, 3.848], [-6.157, -1.088, 3.848], [-4.618, -6.531, 3.848], [-3.079, -1.088, 3.848], [-6.159, -0.001, 5.393], [-7.692, -3.267, 5.409], [0.001, 0.002, 5.394], [-1.539, -3.267, 5.386], [-3.081, 0.009, 5.37], [-4.618, -3.276, 5.372], [-6.158, -4.363, 5.397], [-4.623, 1.094, 5.398], [-3.074, -4.359, 5.38], [-1.539, 1.091, 5.393], [-4.621, -2.181, 6.886], [-1.545, -2.169, 6.909], [-3.085, -1.084, 6.89], [-3.07, -5.459, 6.92], [-4.614, -6.535, 6.936], [-4.626, 2.18, 6.948], [-6.16, 3.273, 6.948], [-7.684, -2.19, 6.963], [-6.155, -1.087, 6.951], [-6.16, -5.453, 6.954], [-4.633, -3.292, 8.397], [-3.084, 0.027, 8.402], [-3.085, -4.375, 8.432], [-1.55, -3.268, 8.447], [-4.611, -7.623, 8.487], [-6.168, 0.018, 8.492], [-4.622, 1.107, 8.507], [-9.22, -4.351, 8.5], [-6.154, -4.384, 8.51], [-7.679, -3.274, 8.549], [-4.657, -2.129, 9.839], [-3.093, -1.109, 9.856], [-1.537, -2.132, 9.931], [-3.087, -5.509, 9.99], [-6.13, 3.256, 10.045], [-4.631, -6.594, 10.068], [-6.197, -1.055, 10.07], [-6.125, -5.454, 10.11], [-4.594, 2.17, 10.114], [-7.686, -2.19, 10.124], [-3.114, -4.268, 11.317], [-4.592, -3.177, 11.324], [-3.249, -0.104, 11.388], [-1.579, -3.196, 11.467], [-1.578, 0.861, 11.573], [-4.614, 1.047, 11.603], [-6.183, 0.099, 11.635], [-6.065, 4.231, 11.653], [-6.088, -4.339, 11.69], [-7.671, -3.281, 11.715], [-4.113, -1.901, 12.544], [-1.996, -2.268, 12.999], [-1.962, 1.354, 13.264], [-3.69, -4.842, 13.356], [-7.471, -3.001, 13.63], [-5.395, 3.015, 13.667], [-6.465, -0.269, 13.897], [-6.054, -5.183, 14.194], [-4.232, 0.825, 14.204], [-5.264, -2.346, 14.553], [-1.377, -0.577, 14.822], [-3.424, -6.464, 14.973], [-2.37, -3.57, 14.983], [-3.434, -1.348, 15.62], [-2.482, 1.486, 15.72], [-4.478, -4.305, 15.806], [-9.056, -3.963, 16.451], [-7.009, 1.957, 16.466], [-8.027, -1.012, 16.523], [-7.116, -4.78, 16.705], [-5.086, 1.094, 16.645], [-6.125, -1.87, 16.753], [-2.451, 1.468, 17.881], [-3.455, -1.38, 17.803], [-4.487, -4.356, 17.941], [-3.277, -6.492, 18.177], [-1.214, -0.65, 18.197], [-2.252, -3.533, 18.161], [-4.514, 2.498, 18.68], [-5.53, -0.385, 18.634], [-6.556, -3.331, 18.687], [-8.658, -4.082, 19.484], [-6.616, 1.694, 19.464], [-7.625, -1.197, 19.463], [-6.077, -5.139, 20.328], [-4.032, 0.67, 20.291], [-5.059, -2.217, 20.276], [-4.202, -6.134, 20.517], [-2.115, -0.222, 20.612], [-3.11, -3.042, 20.524]]}, "structure_relaxed_in_r2scan": {"lattice_angstrom": [[-6.157, 4.354, 0.0], [-3.079, -8.707, 0.0], [1.8, 1.792, 35.315]], "species": ["P", "P", "P", "W", "W", "W", "W", "W", "W", "P", "P", "P", "P", "P", "P", "Si", "C", "C", "Si", "C", "Si", "Si", "Si", "C", "C", "Si", "C", "Si", "Si", "C", "C", "C", "Si", "C", "Si", "C", "C", "C", "Si", "Si", "Si", "Si", "C", "C", "Si", "Si", "C", "Si", "C", "Si", "C", "Si", "C", "Si", "C", "Si", "C", "Si", "C", "Si", "C", "Si", "C", "Si", "C", "Si", "C", "Si", "C", "Si", "C", "Si", "C", "Si", "C", "Si", "C", "Si", "C", "Si", "C", "Si", "C", "Si", "C", "Si", "C", "Si", "C", "Si", "C", "Si", "C", "Si", "C", "Si", "C", "Si", "C", "Si", "C", "Si", "C", "Si", "C", "Si", "C", "Si", "C", "Si", "C", "Si", "C", "Si", "C", "Si", "C", "Si", "C", "Si", "C", "Si", "C", "Si", "C", "Si", "Si", "C", "C", "Si", "Si", "C", "Si", "C", "C", "C", "Si", "Si", "C", "C", "Si", "C", "Si", "Si", "C", "Si", "C", "Si", "C", "C", "Si", "C", "C", "Si", "Si", "Si", "C", "Si", "C", "C", "C", "Si", "Si", "Si", "C", "P", "P", "P", "P", "P", "P", "P", "W", "W", "W", "W", "W", "W", "P", "P", "P", "P", "P", "P", "P", "P", "P", "P", "P", "P", "W", "W", "W", "W", "W", "W", "P", "P", "P", "P", "P", "P", "P", "P", "P"], "cartesian_positions_angstrom": [[-3.341, -7.423, -13.689], [-2.335, -4.56, -13.686], [-1.249, -1.494, -13.672], [-6.267, 0.67, -13.362], [-5.19, 3.518, -13.282], [-7.199, -2.288, -13.316], [-5.475, -6.422, -13.066], [-4.255, -3.468, -12.771], [-3.296, -0.635, -12.752], [-6.377, -4.406, -12.092], [-5.516, -1.196, -11.894], [-4.442, 1.516, -11.861], [-2.021, -2.74, -11.756], [-8.167, -2.0, -11.11], [-4.232, -6.463, -11.144], [-3.049, -0.012, -10.152], [-4.602, 1.101, -10.048], [-1.591, -3.302, -10.027], [-6.09, 4.26, -10.078], [-4.563, -3.32, -10.043], [-6.155, -0.003, -10.014], [-3.117, -4.455, -9.945], [-6.16, -4.202, -9.921], [-4.547, -7.695, -9.897], [-7.762, -3.208, -9.825], [-4.59, -2.172, -8.558], [-3.073, -1.073, -8.541], [-1.556, -2.168, -8.507], [-4.622, 2.181, -8.512], [-6.172, -5.445, -8.495], [-6.156, 3.228, -8.483], [-6.156, -1.079, -8.47], [-4.616, -6.55, -8.408], [-3.093, -5.458, -8.368], [-7.713, -2.142, -8.341], [-4.612, 1.088, -6.96], [-4.626, -3.237, -6.952], [-1.548, -3.253, -6.948], [-3.081, -0.007, -6.962], [-0.002, -0.009, -6.939], [-6.157, 0.016, -6.935], [-6.15, -4.348, -6.927], [-1.547, 1.074, -6.896], [-7.692, -3.279, -6.875], [-3.095, -4.327, -6.9], [-4.624, -2.167, -5.398], [-6.153, -5.445, -5.393], [-4.614, 2.171, -5.402], [-6.163, -1.079, -5.392], [-1.538, -2.175, -5.396], [-3.083, -5.437, -5.374], [-4.618, -6.534, -5.376], [-3.08, -1.089, -5.405], [-7.7, -2.172, -5.366], [-6.153, 3.26, -5.394], [-3.079, 0.0, -3.848], [-4.618, -3.265, -3.848], [-6.157, -4.354, -3.848], [-4.618, 1.088, -3.848], [0.0, 0.0, -3.848], [-1.539, -3.265, -3.848], [-3.079, -4.354, -3.848], [-1.539, 1.088, -3.848], [-6.157, 0.0, -3.848], [-7.696, -3.265, -3.848], [-4.618, -6.531, -2.309], [-3.079, -1.088, -2.309], [-4.618, -2.177, -2.309], [-6.157, -5.442, -2.309], [-7.696, -2.177, -2.309], [-6.157, 3.265, -2.309], [-1.539, -2.177, -2.309], [-3.079, -5.442, -2.309], [-4.618, 2.177, -2.309], [-6.157, -1.088, -2.309], [-3.079, -4.354, -0.77], [-1.539, 1.088, -0.77], [-3.079, 0.0, -0.77], [-4.618, -3.265, -0.77], [-6.157, 0.0, -0.77], [-7.696, -3.265, -0.77], [0.0, 0.0, -0.77], [-1.539, -3.265, -0.77], [-6.157, -4.354, -0.77], [-4.618, 1.088, -0.77], [-1.539, -2.177, 0.77], [-3.079, -5.442, 0.77], [-4.618, -6.531, 0.77], [-3.079, -1.088, 0.77], [-4.618, 2.177, 0.77], [-6.157, -1.088, 0.77], [-7.696, -2.177, 0.77], [-6.157, 3.265, 0.77], [-4.618, -2.177, 0.77], [-6.157, -5.442, 0.77], [0.0, 0.0, 2.309], [-1.539, -3.265, 2.309], [-3.079, -4.354, 2.309], [-1.539, 1.088, 2.309], [-6.157, -4.354, 2.309], [-4.618, 1.088, 2.309], [-6.157, 0.0, 2.309], [-7.696, -3.265, 2.309], [-3.079, 0.0, 2.309], [-4.618, -3.265, 2.309], [-7.696, -2.177, 3.848], [-6.157, 3.265, 3.848], [-1.539, -2.177, 3.848], [-3.079, -5.442, 3.848], [-4.618, -2.177, 3.848], [-6.157, -5.442, 3.848], [-4.618, 2.177, 3.848], [-6.157, -1.088, 3.848], [-4.618, -6.531, 3.848], [-3.079, -1.088, 3.848], [-6.16, 0.002, 5.392], [-7.691, -3.264, 5.406], [0.002, 0.003, 5.393], [-1.541, -3.263, 5.386], [-3.081, 0.007, 5.374], [-4.617, -3.275, 5.37], [-6.158, -4.361, 5.397], [-4.623, 1.093, 5.396], [-3.074, -4.358, 5.382], [-1.539, 1.091, 5.393], [-4.621, -2.178, 6.887], [-1.546, -2.167, 6.914], [-3.085, -1.081, 6.896], [-3.072, -5.452, 6.922], [-4.616, -6.53, 6.938], [-4.626, 2.181, 6.946], [-6.161, 3.275, 6.94], [-7.685, -2.185, 6.961], [-6.154, -1.084, 6.943], [-6.161, -5.449, 6.95], [-4.631, -3.277, 8.4], [-3.081, 0.026, 8.415], [-3.086, -4.364, 8.438], [-1.55, -3.265, 8.449], [-4.611, -7.618, 8.484], [-6.169, 0.02, 8.488], [-4.621, 1.107, 8.5], [-9.223, -4.348, 8.492], [-6.153, -4.371, 8.504], [-7.684, -3.27, 8.534], [-4.653, -2.123, 9.852], [-3.086, -1.1, 9.872], [-1.535, -2.13, 9.937], [-3.084, -5.496, 9.988], [-6.132, 3.26, 10.021], [-4.63, -6.584, 10.067], [-6.199, -1.048, 10.055], [-6.119, -5.442, 10.093], [-4.589, 2.185, 10.097], [-7.685, -2.186, 10.114], [-3.095, -4.274, 11.34], [-4.574, -3.18, 11.329], [-3.268, -0.09, 11.417], [-1.568, -3.183, 11.481], [-1.572, 0.86, 11.576], [-4.612, 1.084, 11.594], [-6.167, 0.106, 11.626], [-6.054, 4.238, 11.625], [-6.085, -4.336, 11.682], [-7.672, -3.279, 11.687], [-4.174, -1.875, 12.541], [-2.038, -2.249, 12.999], [-1.92, 1.346, 13.283], [-3.681, -4.879, 13.367], [-7.46, -3.03, 13.643], [-5.414, 3.021, 13.649], [-6.448, -0.248, 13.915], [-6.044, -5.17, 14.18], [-4.262, 0.874, 14.194], [-5.292, -2.373, 14.567], [-1.392, -0.589, 14.84], [-3.416, -6.48, 14.998], [-2.387, -3.574, 14.985], [-3.427, -1.412, 15.658], [-2.467, 1.454, 15.758], [-4.49, -4.314, 15.824], [-9.049, -3.979, 16.47], [-7.017, 1.942, 16.494], [-8.031, -0.998, 16.543], [-7.113, -4.822, 16.737], [-5.107, 1.044, 16.645], [-6.144, -1.895, 16.739], [-2.45, 1.44, 17.903], [-3.462, -1.433, 17.835], [-4.495, -4.386, 17.957], [-3.259, -6.522, 18.194], [-1.21, -0.676, 18.191], [-2.25, -3.556, 18.176], [-4.506, 2.453, 18.7], [-5.524, -0.431, 18.647], [-6.556, -3.373, 18.711], [-8.656, -4.14, 19.494], [-6.597, 1.642, 19.479], [-7.605, -1.236, 19.481], [-6.075, -5.167, 20.378], [-4.046, 0.626, 20.316], [-5.087, -2.268, 20.337], [-4.215, -6.174, 20.5], [-2.144, -0.262, 20.628], [-3.127, -3.073, 20.514]]}}], "notes_on_the_results": {"notes": ["at electron barriers under 0.02 eV the Fermi level is inside r²SCAN's own conduction band, whose electrons may hold the barrier up", "the search could add or remove atoms at the chemical potentials given, as if from a reservoir, and the interface energy includes what that gained; had the two crystals been their only source, with pure elements left over, the same cells would give 2.81 J/m², or less if those elements reacted in turn"]}, "run_times": ["structure search with the learned potential PET-MAD, 3 runs (166 to 205 atoms): 776 to 966 s each on 16 vCPUs (AMD EPYC).", "r²SCAN relaxation in our DFT code, 3 runs (166 to 205 atoms): 164 to 227 s each on 16 vCPUs (Intel Xeon).", "r²SCAN single point in our DFT code (166 atoms): 905 s on 16 vCPUs (Intel Xeon).", "r²SCAN single point in our DFT code, 2 runs (190 to 205 atoms): 151 to 265 s each on 16 vCPUs (Intel Xeon)."]}